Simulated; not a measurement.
{"formula": "YZnGa", "space_group": "P6_3/mmc", "property": "plasma frequency and Fermi velocity", "method": {"name": "r²SCAN", "program": "The DFT code and BoltzTraP2 26.3.1", "known_error": "In our tests on 28 metals, its plasma frequencies missed the measured ones by 13% in the median and were mostly too high, most of all in the magnets Fe and FeSn, at 1.7 and 2.6 times the measured."}, "notes": ["BoltzTraP2 interpolated the bands from 135 irreducible k-points. The sums over the Fermi surface are at 300 K, without spin–orbit coupling. The plasma frequency is Drude's, unscreened. All electrons are taken to have one mean free path λ, which isn't calculated. Correlations that make electrons heavier are left out.", "The remaining notes are on the crystal's structure and ground state.", "A real form can lie above another if it is made at high pressure or temperature. DFT can also misrank two forms, as r²SCAN puts rutile above anatase, and hcp Co above bcc."], "caution": "The crystal's structure or ground state is in some doubt; see the notes after the results.", "structure": {"cell": {"a": 4.351, "c": 7.348}, "sites": [["Y", "2a", 0, 0, 0], ["Zn", "2c", "1/3", "2/3", 0.25], ["Ga", "2d", "1/3", "2/3", 0.75]], "relaxed_in": "r²SCAN", "starting_structure": "a calculated one from the Materials Project"}, "values": {"plasma_frequency_eV": 3.79, "rms_fermi_velocity_1e5_m_per_s": 5.48, "resistivity_times_mean_free_path_1e-16_ohm_m2": 21.3, "lowest_plasma_frequency_eV": 2.51, "highest_plasma_frequency_eV": 4.29, "resistivity_times_mean_free_path_along_best_axis_1e-16_ohm_m2": 17.9, "resistivity_times_mean_free_path_along_worst_axis_1e-16_ohm_m2": 34.3}, "ground_state": {"method": "r²SCAN", "program": "dft", "energy_above_hull_meV_per_atom": 24, "magnetic_order": "none"}, "notes_on_the_results": {"notes": ["The plasma frequency is 4.29 eV in the ab plane and 2.51 along c, with a root mean square of 3.79.", "The resistivity times λ is 17.9 × 10⁻¹⁶ Ω m² in the ab plane and 34.3 along c, with a harmonic mean of 21.3.", "The remaining notes are on the crystal's structure and ground state.", "The crystal lies 24 meV per atom above another structure of this formula, one built by analogy with a form of ErZnGa, in space group P6_3mc."]}, "run_times": {"this_property": ["r²SCAN single point with band energies, 2 runs (6 atoms, 486 k-points): 5 s (bands at 64 k-points) and 8 s (bands at 135 k-points) on 4 vCPUs (AMD EPYC).", "r²SCAN single point with band energies (6 atoms, 486 k-points, bands at 320 k-points): 9 s on 16 vCPUs (AMD EPYC).", "BoltzTraP2, band interpolation and Boltzmann transport, 2 runs (6 atoms, 6 bands): 9 s (64 irreducible k-points) and 10 s (135 irreducible k-points) on 4 vCPUs (AMD EPYC).", "Together these used 4.5 vCPU-minutes."]}}